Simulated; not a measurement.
{"formula": "C14H8Cl2N2O2", "space_group": "P2_1/c", "property": "Bader charges", "method": {"name": "r²SCAN+rVV10, with Bader's analysis of the density", "program": "our DFT code", "known_error": "In our tests on over 100 crystals, our DFT code's and VASP's mean charges of an element differed by 0.01 e in the median, and by about 0.3 e at most, in perchlorates, where our DFT code's match a calculation with all the electrons."}, "notes": ["Sites are numbered by element in the order of the structure's list, and are given only where an element's atoms differ by 0.05 e or more.", "A Bader charge is not an oxidation state: in a salt it's usually smaller, and in an alloy it also counts how the atoms share the space.", "Our own script averages the atoms' charges, and gives any maximum of the density on a bond between two like atoms of a non-metal or metalloid to those atoms.", "The remaining notes are on the crystal's structure and ground state.", "In a crystal of molecules, the gap in r²SCAN+rVV10 was typically 35 to 45% narrower than by G₀W₀ in our tests."], "values": {"mean_charges_e": {"C": 0.21, "H": 0.1, "O": -1.18, "N": -0.48, "Cl": -0.25}, "charges_of_unlike_sites_e": {"C1": -0.02, "C2": -0.01, "C3": 1.17, "C4": 0.0, "C5": -0.03, "C6": -0.01, "C7": 0.38, "H1": 0.11, "H2": 0.07, "H3": 0.12, "H4": 0.12}, "mean_basin_volumes_Å3": {"C": 9.8, "H": 6.0, "O": 18.3, "N": 13.9, "Cl": 28.3}}, "structure": {"cell": {"a": 12.559, "b": 3.728, "c": 16.361, "beta": 125.99}, "sites": [["C", "4e", 0.1244, 0.1847, 0.4595], ["C", "4e", 0.1261, 0.1061, 0.3777], ["C", "4e", 0.2229, 0.0744, 0.1285], ["C", "4e", 0.2337, 0.1494, 0.0453], ["C", "4e", 0.2367, 0.1867, 0.381], ["C", "4e", 0.3442, 0.065, 0.049], ["C", "4e", 0.3458, 0.1504, 0.9666], ["H", "4e", 0.0391, 0.1198, 0.4576], ["H", "4e", 0.0416, -0.0228, 0.3118], ["H", "4e", 0.2405, 0.1257, 0.318], ["H", "4e", 0.4283, 0.568, 0.6138], ["O", "4e", 0.1319, 0.1481, 0.1305], ["N", "4e", 0.4532, 0.0827, 0.9625], ["Cl", "4e", 0.3619, 0.6518, 0.7357]], "relaxed_in": "r²SCAN+rVV10", "starting_structure": "a measured one from the Crystallography Open Database"}, "ground_state": {"method": "r²SCAN+rVV10", "program": "our DFT code", "energy_above_hull_meV_per_atom": 362, "magnetic_order": "none"}, "notes_on_the_results": {"notes": ["The remaining notes are on the crystal's structure and ground state.", "Its volume ends 8% smaller than in the measured structure from which it began. The calculation leaves out thermal and zero-point expansion."]}, "run_times": {"this_property": ["Our DFT code, r²SCAN+rVV10 single point with Bader charges (56 atoms, 60 k-points): 28 s on 16 vCPUs (AMD EPYC)."]}}